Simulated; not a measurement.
{"formula": "Sr3Pt2Ga4", "space_group": "C2/m", "property": "electric field gradients and quadrupole couplings", "method": {"name": "r²SCAN", "program": "dft", "known_error": "These runs use's own PAW data, which differ from the ground state's."}, "notes": ["The gradients are for atoms at rest. Vzz is the tensor's principal value of largest size. A coupling is the size of eQVzz/h, for the isotope's tabulated quadrupole moment Q (Stone, IAEA, INDC(NDS)-0833, 2021). A site's number counts its element's sites in the structure's order.", "Spin–orbit coupling is left out, which can move the gradients at and beside Pt. In our tests it moved some heavy elements' by next to nothing, and Bi's in Bi₂Se₃ by over half.", "We haven't compared a gradient at Pt with measurement, so the known error doesn't cover it."], "caution": "Some of these results are doubtful; see the notes after them.", "structure": {"cell": {"a": 11.553, "b": 4.312, "c": 9.228, "beta": 109.12}, "sites": [["Sr", "2a", 0, 0, 0], ["Sr", "4i", 0.3917, 0, 0.3113], ["Pt", "4i", 0.3268, 0, 0.6955], ["Ga", "4i", 0.1477, 0, 0.427], ["Ga", "4i", 0.2708, 0, 0.9376]], "relaxed_in": "r²SCAN", "starting_structure": "a calculated one from the Alexandria database"}, "values": {"sites": {"Sr1": {"Vzz_1e21_V_per_m2": -3.73, "asymmetry": 0.94, "isotope": "87Sr", "quadrupole_coupling_size_MHz": 27.5, "highest_NQR_line_MHz": 4.24}, "Sr2": {"Vzz_1e21_V_per_m2": -3.58, "asymmetry": 0.6, "isotope": "87Sr", "quadrupole_coupling_size_MHz": 26.4, "highest_NQR_line_MHz": 4.27}, "Pt": {"Vzz_1e21_V_per_m2": -16.6, "asymmetry": 0.63, "Vzz_axis": "towards a neighbouring Ga"}, "Ga1": {"Vzz_1e21_V_per_m2": -6.43, "asymmetry": 0.67, "isotope": "69Ga", "quadrupole_coupling_size_MHz": 26.6, "highest_NQR_line_MHz": 14.3}, "Ga2": {"Vzz_1e21_V_per_m2": 4.75, "asymmetry": 0.55, "isotope": "69Ga", "quadrupole_coupling_size_MHz": 19.7, "highest_NQR_line_MHz": 10.3}}}, "ground_state": {"method": "r²SCAN", "program": "dft", "energy_above_hull_meV_per_atom": 38, "magnetic_order": "none"}, "notes_on_the_results": {"notes": ["By Löwdin's projections in the DFT code, Pt's d orbitals hold 9.04 electrons, and dxy + dx²−y² − (dxz + dyz)/2 − dz² is +0.08, with z along the axis of Vzz. These counts move charge from anions to cations, so they compare only between sites with like neighbours, and to about 0.03 electron. A positive imbalance makes Vzz more positive, but uneven p orbitals, which aren't counted, often outweigh it.", "The gradient at Pt is what is left of large parts that cancel.", "At Sr1, Sr2, Ga1 and Ga2, a coarser mesh of k-points may change the gradient by up to a quarter, or by 0.04 × 10²¹ V/m² where it is small.", "Where the asymmetry is near 1, Vzz's sign and axis say little."]}, "run_times": {"this_property": ["r²SCAN single point with electric field gradients (9 atoms, 1,920 k-points): 79 s on 16 vCPUs (Intel Xeon).", "r²SCAN single point with electric field gradients on a coarser k-mesh as a check (9 atoms, 972 k-points): 2.2 min on 4 vCPUs (Intel Xeon).", "r²SCAN single point (9 atoms, 480 k-points): 18 s on 16 vCPUs (AMD EPYC).", "Together these used 35 vCPU-minutes."]}}